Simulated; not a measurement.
{"formula": "Y2Pt3GaSi4", "space_group": "P-4m2", "property": "Bader charges", "method": {"name": "r²SCAN, with Bader's analysis of the density", "program": "our DFT code", "known_error": "In our tests on over 100 crystals, our DFT code's and VASP's mean charges of an element differed by 0.01 e in the median, and by about 0.3 e at most, in perchlorates, where our DFT code's match a calculation with all the electrons."}, "notes": ["Sites are numbered by element in the order of the structure's list, and are given only where an element's atoms differ by 0.05 e or more.", "A Bader charge is not an oxidation state: in a salt it's usually smaller, and in an alloy it also counts how the atoms share the space.", "Our own script averages the atoms' charges, and gives any maximum of the density on a bond between two like atoms of a non-metal or metalloid to those atoms.", "Electrons between the atoms, as in an electride, count as an atom's unless the density has a maximum there.", "The values leave out spin–orbit coupling."], "structure": {"cell": {"a": 4.124, "c": 10.124}, "sites": [["Y", "2g", 0, 0.5, 0.2519], ["Pt", "1a", 0, 0, 0], ["Pt", "2g", 0, 0.5, 0.6247], ["Ga", "1b", 0.5, 0.5, 0], ["Si", "1c", 0.5, 0.5, 0.5], ["Si", "1d", 0, 0, 0.5], ["Si", "2g", 0, 0.5, 0.8586]], "relaxed_in": "r²SCAN", "starting_structure": "a calculated one from the Alexandria database"}, "values": {"mean_charges_e": {"Y": 1.78, "Pt": -2.13, "Ga": 0.13, "Si": 0.68}, "charges_of_unlike_sites_e": {"Pt1": -1.55, "Pt2": -2.42, "Si1": 1.14, "Si2": 1.13, "Si3": 0.21}, "mean_basin_volumes_Å3": {"Y": 15.0, "Pt": 25.1, "Ga": 15.1, "Si": 13.0}}, "ground_state": {"method": "r²SCAN", "program": "our DFT code", "energy_above_hull_meV_per_atom": 0, "magnetic_order": "none"}, "run_times": {"this_property": ["Our DFT code, r²SCAN single point with Bader charges (10 atoms, 576 k-points): 39 s on 4 vCPUs (AMD EPYC)."]}}